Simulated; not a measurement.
{"formula": "BaCaGa4O8", "space_group": "P-31m", "property": "lattice thermal conductivity", "of": {"temperature_K": 300}, "method": {"name": "the phonons' Boltzmann equation with three-phonon, four-phonon and isotope scattering, and wave-like tunnelling between branches, on forces from r²SCAN", "program": "The DFT code, phono3py 4.13 and FourPhonon 1.3, with our own scripts for the force constants", "known_error": "In our tests near 300 K, some in PBEsol, crystals that were too anharmonic for this method or had imaginary modes came out at 0.3 to 4 times the measured value."}, "notes": ["The crystal is taken as perfectly ordered, and any mixing of its elements on one kind of site, as in a solid solution, would usually lower the conductivity, and greatly if their masses differ widely.", "An element's sites are numbered in the order in which the structure lists them.", "Wavevectors q are in the reciprocal axes of the conventional cell.", "The remaining notes are on the crystal's structure and ground state.", "The gap in r²SCAN is typically 20 to 30% too narrow, by our tests."], "caution": "Some of these results are doubtful; see the notes after them.", "values": {"conductivity_W_per_m_K": null}, "structure": {"cell": {"a": 5.346, "c": 7.74}, "sites": [["Ba", "1a", 0, 0, 0], ["Ca", "1b", 0, 0, 0.5], ["Ga", "4h", "1/3", "2/3", 0.2363], ["O", "2c", "1/3", "2/3", 0], ["O", "6k", 0.3378, 0, 0.3039]], "relaxed_in": "r²SCAN", "starting_structure": "a calculated one from the Open Quantum Materials Database"}, "ground_state": {"method": "r²SCAN", "program": "dft", "energy_above_hull_meV_per_atom": 0, "magnetic_order": "none"}, "notes_on_the_results": {"notes": ["The conductivity isn't settled, since at 300 K the calculated widths of its phonons are on average 21.1% of their frequencies, counting none as over 100%, and we trust this perturbation theory only up to 8%. Without four-phonon scattering, whose calculated rates are unsure once they are so high, the mean width would be 9.9%. The fitted force constants give no imaginary phonon.", "The solution itself came to 1.07 W/(m K), as a mean over directions. That and the figures below may be far off, and count as no values. In our tests, crystals that were too anharmonic mostly came out at 0.4 to 0.9 times their measured conductivities, but CuI at 4 times. The force constants were fitted to the forces in 86 randomly displaced supercells, with Born charges found by perturbation theory with r²SCAN.", "By direction, the solution came to 1.09 W/(m K) in the plane of a and b, and 1.03 along c.", "The heat capacity is 2.34 MJ/(m³ K). In displacements as large as classical thermal motion's, the cubic forces are 17% of the harmonic ones. The strongest bonds set that figure, which says little of a loosely held atom. Over all the modes, most of which carry little heat, the phonons' widths are on average 21.1% of their frequencies, and would be 9.9% without four-phonon scattering. Four-phonon collisions make 31% of the scattering of those that carry the heat.", "Half of the heat is carried by phonons below 213 cm⁻¹, and nine tenths below 640, in a spectrum that reaches 883 and whose widest gap runs from 375 to 505. Half is carried by free paths of over 0.68 nm, in modes that hold 12% of the heat capacity. Half is carried by phonons that are faster than 1.9 km/s, and half by those that live longer than 0.39 ps. These medians follow whichever modes still carry the heat, so more scattering can raise them.", "By frequency, in steps of 100 cm⁻¹ from zero, the shares of the heat are 17, 29, 31, 5, 0, 5 and 8%, with 4% above 700. By branch, counted from the lowest at each wavevector, the first 6 carry 2, 1, 4, 6, 4 and 2%, and the other 36 together 82%.", "These are the 8 modes with the largest shares of the heat on this mesh of 567 wavevectors, each with its number of equivalent wavevectors, its frequency, speed and lifetime, and their joint share: branch 4 at q = (1/9, 0, 0), ×6, 47 cm⁻¹, 5.3 km/s, 1.3 ps, 3.8%; branch 39 at q = (1/9, 0, 1/7), ×12, 697 cm⁻¹, 6.6 km/s, 0.72 ps, 1.6%; branch 9 at q = (2/9, −1/9, 2/7), ×6, 121 cm⁻¹, 4.3 km/s, 1.1 ps, 1.2%; branch 9 at q = (2/9, −1/9, 1/7), ×6, 121 cm⁻¹, 3.6 km/s, 1.0 ps, 0.8%; branch 9 at q = (1/9, 1/9, 3/7), ×6, 124 cm⁻¹, 3.6 km/s, 0.99 ps, 0.8%; branch 39 at q = (1/9, 0, 2/7), ×12, 674 cm⁻¹, 4.2 km/s, 0.76 ps, 0.7%; branch 1 at q = (1/9, 0, 1/7), ×12, 30 cm⁻¹, 2.8 km/s, 0.54 ps, 0.7%; branch 9 at q = (2/9, −1/9, 3/7), ×6, 124 cm⁻¹, 3.6 km/s, 0.90 ps, 0.7%. The modes nearest Γ also stand for the longer waves that the mesh misses, so their shares, and those of the lowest frequencies, depend on the mesh. The four-phonon rates are sampled at random, so the lifetime and share of a mode that is scattered mostly that way can be far off.", "It would be 49% higher without four-phonon scattering, the same with one isotope of each element, and the same by relaxation times, which treat every collision as resisting the flow. Tunnelling between modes gives 61% of it, or 0.65 W/(m K), which is left out of the shares of the heat above. In grains of 100 nm, whose walls scatter every phonon, it is 1.06 W/(m K), or 99% as much. That includes 0.65 W/(m K) of tunnelling, which was calculated again with the walls' scattering added to the modes' widths. Of the heat in those grains, tunnelling aside, half is carried below 214 cm⁻¹ and nine tenths below 640, and the lowest three branches carry 6%. With tunnelling, the conductivity within such a grain is 1.08 W/(m K) along a, 1.08 along b and 1.03 along c. Tunnelling isn't calculated again for the mean values without four-phonon scattering and with one isotope of each element, but is held at 0.65 W/(m K).", "By the fitted force constants, the lowest optical mode at Γ is 33 cm⁻¹, moving the atoms mostly perpendicular to c, with 63% of its kinetic energy on O (58% on O1) and 35% on Ba; and the lowest mode of the waves that double the cell, at A, is 36 cm⁻¹, moving the atoms mostly perpendicular to c, with 67% of its kinetic energy on Ba and 25% on O (20% on O1). Under 40 cm⁻¹ the fit can be off by tens of cm⁻¹, and can hide a weak instability. A mode can be low because its atoms are heavy, so these shares needn't show which atom is held most loosely.", "At 300 K its phonons are strongly damped. Heat then also shifts their frequencies, which is left out, and can change the value by a third or more.", "A separate calculation of its harmonic spectrum, by frozen waves, found no imaginary mode at its own wavevectors."]}, "run_times": {"this_property": ["Drawing of randomly displaced supercells: 1 s on 4 vCPUs (AMD EPYC).", "r²SCAN single point, 60 runs: from 6 s (70 atoms, 4 k-points) to 14 s (70 atoms, 2×2×2 k-mesh) on 16 vCPUs (AMD EPYC), summing to 9.3 min.", "r²SCAN single point, 30 runs: from 11 s (42 atoms, 6 k-points) to 23 s (56 atoms, 6 k-points) on 4 vCPUs (AMD EPYC), summing to 8.2 min.", "r²SCAN DFPT permittivity and Born charges with their ground state (14 atoms, 48 k-points, further k-points of its own for the field's response): 10 s on 16 vCPUs (AMD EPYC).", "phono3py and FourPhonon, phonon Boltzmann transport with three-phonon scattering and randomly sampled four-phonon processes, after a fit of force constants to given forces (14 atoms, 567 three-phonon q-points): 3.2 min on 16 vCPUs (AMD EPYC).", "Together these used 3.9 vCPU-hours."]}}